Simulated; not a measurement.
{"formula": "BaPr2PdO5", "space_group": "P4/mbm", "property": "electronic permittivity and Born charges", "method": {"name": "HSE06 perturbation theory, with the ions held, on the structure from r²SCAN", "program": "our DFT code", "known_error": "In our tests of HSE06 on 19 crystals without moments, the electronic permittivity was typically 2% from the measured one, and at worst 35% too low, but no tested crystal had 4f in the core."}, "notes": ["The indices and the reflectance, at normal incidence, hold well below the gap and above the vibrations, and the polarisability is by Clausius and Mossotti's relation. A single permittivity is a mean over directions, and the single index and the reflectance follow from the mean electronic permittivity. The principal indices are listed lowest first, and the birefringence is their spread.", "Tensors have x along a and y in the plane of a and b, and a Born tensor is that of the atom at its site's listed position, with a row for each direction of the field. An element's sites are numbered in the structure's order.", "The structure's stability wasn't tested in HSE06.", "The remaining notes are on the crystal's structure and ground state.", "Pr is calculated as trivalent, with its 4f electrons held in the core, so their moment and levels are left out. Its PAW file is pslibrary's, regenerated with an added f projector that was set by agreement with VASP.", "Pr's filled 4f level can really lie above the anions' bands, and narrow the gap greatly.", "The gap in r²SCAN is usually too narrow, unless a real 4f level lies inside it."], "values": {"electronic_permittivity": 4.75, "refractive_index": 2.18, "principal_refractive_indices": [2.154, 2.154, 2.23], "birefringence": 0.076, "reflectance_below_the_gap": 0.138, "electronic_polarisability_Å3_per_formula_unit": 18.3, "electronic_permittivity_tensor": [[4.64, 0, 0], [0, 4.64, 0], [0, 0, 4.97]], "born_charges_e": [{"site": "Ba", "mean": 2.83, "tensor": [[2.86, -0.06, 0], [0.06, 2.86, 0], [0, 0, 2.78]]}, {"site": "Pr", "mean": 4.22, "tensor": [[4.29, 0.5, 0], [0.5, 4.29, 0], [0, 0, 4.08]]}, {"site": "Pd", "mean": 1.19, "tensor": [[0.49, -1.1, 0], [-1.1, 0.49, 0], [0, 0, 2.59]]}, {"site": "O1", "mean": -2.7, "tensor": [[-2.98, 0.3, 0], [-0.3, -2.98, 0], [0, 0, -2.13]]}, {"site": "O2", "mean": -2.44, "tensor": [[-2.24, -0.35, 0.47], [-0.35, -2.24, 0.47], [0.63, 0.63, -2.85]]}]}, "structure": {"cell": {"a": 6.822, "c": 5.936}, "sites": [["Ba", "2a", 0, 0, 0], ["Pr", "4h", 0.1724, 0.6724, 0.5], ["Pd", "2d", 0, 0.5, 0], ["O", "2b", 0, 0, 0.5], ["O", "8k", 0.3596, 0.8596, 0.2481]], "relaxed_in": "r²SCAN", "starting_structure": "a measured one from the Crystallography Open Database"}, "ground_state": {"method": "r²SCAN", "program": "our DFT code", "energy_above_hull_meV_per_atom": 0, "magnetic_order_without_4f_moments": "none"}, "run_times": {"this_property": ["Our DFT code, HSE06 single point (18 atoms, 3×3×3 k-mesh): 40 s on 16 vCPUs (AMD EPYC).", "Our DFT code, HSE06 DFPT permittivity and Born charges with their ground state (18 atoms, 3×3×3 k-mesh): 2.9 min on 32 vCPUs (AMD EPYC).", "Together these used 1.7 vCPU-hours."]}}